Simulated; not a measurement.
{"formula": "Fe3Al", "space_group": "P6_3/mmc", "property": "magnetic moments under pressure", "method": {"name": "r²SCAN, from cells of slightly less and more volume with the shape and atoms relaxed, at 0 K", "program": "dft", "known_error": "In our tests of r²SCAN on three strongly magnetic metals, the net moment's fall with pressure was within 12% of the measured one in two of them, but three times too small in YFe₂, and in 29 crystals whose d ln m/d ln V was 1 or more, another meta-GGA found no magnetic order in half, and typically differed by a factor of two in the rest."}, "notes": ["The remaining notes are on the crystal's structure and ground state.", "r²SCAN puts the magnetic metals Cr, Fe and Co too low in energy beside many of their compounds, so one that has been made can seem unstable, most of all where that element is among its competing phases.", "r²SCAN can give a metal moments that are too large, or that the real one lacks, and can choose the wrong order."], "caution": "Some of these results are doubtful; see the notes after them.", "structure": {"cell": {"a": 5.172, "c": 4.23}, "sites": [["Fe", "6h", 0.841, 0.682, 0.25], ["Al", "2c", "1/3", "2/3", 0.25]], "relaxed_in": "r²SCAN", "starting_structure": "a calculated one from the Open Quantum Materials Database"}, "values": {"log_moment_slope_with_log_volume": 0.64, "hydrostatic_bulk_modulus_GPa": 152}, "measured": ["Measured on Fe3Al (Fm-3m): bulk modulus 147 GPa (sound velocities).", "Measured on Fe3Al (Fm-3m): bulk modulus 136 GPa (298 K, isothermal)."], "ground_state": {"method": "r²SCAN", "program": "dft", "energy_above_hull_meV_per_atom": 50, "magnetic_order": "ferromagnetic"}, "notes_on_the_results": {"notes": ["With 2% less and more volume (steps of 0.02 in ln V), and the shape and atoms relaxed, in the same magnetic order, the pressure changes by +3.19 and −2.87 GPa, which is a bulk modulus of 152 GPa. Each 1% of volume changes a by 0.35% and c by 0.30%.", "The integral of the spin density's size, which is 2.11 μB per atom, changes by −1.27% when squeezed and by +1.30% when stretched, so d ln m/d ln V is 0.64. The net moment changes by −0.072 and +0.073 μB per formula unit.", "Its elastic constants didn't settle whether the structure is mechanically stable, and these results are for it with its symmetry kept.", "The remaining notes are on the crystal's structure and ground state.", "The crystal lies 50 meV per atom above another structure of this formula, one from our own calculations in space group R-3m."]}, "run_times": {"this_property": ["r²SCAN relaxation in a fixed cell, 7 runs (8 atoms, 1,200 k-points, spin-polarised): from 8 s (1 step) to 27 s (3 steps) on 16 vCPUs, summing to 97 s."]}}